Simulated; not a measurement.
{"formula": "SbTeCl", "space_group": "P3m1", "property": "electric field gradients and quadrupole couplings", "method": {"name": "r²SCAN+rVV10", "program": "dft", "known_error": "In our tests on 74 crystals, 83 quadrupole couplings of various elements lay typically 10% from the measured ones, and within 25% four times in five, though small ones can be far off."}, "notes": ["The gradients are for atoms at rest. Vzz is the tensor's principal value of largest size. A coupling is the size of eQVzz/h, for the isotope's tabulated quadrupole moment Q (Stone, IAEA, INDC(NDS)-0833, 2021).", "Spin–orbit coupling is left out, which can move the gradients at and beside Sb and Te. In our tests it moved some heavy elements' by next to nothing, and Bi's in Bi₂Se₃ by over half.", "The remaining notes are on the crystal's structure and ground state.", "The gap in r²SCAN+rVV10 is typically 20 to 30% too narrow, by our tests.", "With spin–orbit coupling a gap in r²SCAN+rVV10 is usually too narrow, so it needn't be nearer the real one than the gap without."], "values": {"sites": {"Sb": {"Vzz_1e21_V_per_m2": -2.13, "asymmetry": 0.0, "isotope": "121Sb", "quadrupole_coupling_size_MHz": 27.9, "highest_NQR_line_MHz": 8.38}, "Te": {"Vzz_1e21_V_per_m2": -6.1, "asymmetry": 0.0}, "Cl": {"Vzz_1e21_V_per_m2": 1.2, "asymmetry": 0.0, "Vzz_axis": "along c", "isotope": "35Cl", "quadrupole_coupling_size_MHz": 2.37, "highest_NQR_line_MHz": 1.18}}}, "structure": {"cell": {"a": 4.148, "c": 6.27}, "sites": [["Sb", "1a", 0, 0, 0], ["Te", "1b", "1/3", "2/3", 0.2738], ["Cl", "1c", "2/3", "1/3", 0.7315]], "relaxed_in": "r²SCAN+rVV10", "starting_structure": "a calculated one, made by putting other elements into a structure from the Materials Project or the Crystallography Open Database and relaxing it with the learned potential PET-OMat"}, "ground_state": {"method": "r²SCAN+rVV10", "program": "dft", "energy_above_hull_meV_per_atom": 4, "magnetic_order": "none"}, "notes_on_the_results": {"notes": ["By Löwdin's projections, Cl's p orbital along the axis of Vzz holds 1.82 electrons, and the two across it 1.82 each on average. These counts move charge from anions to cations, so they compare only between sites with like neighbours, and to about 0.03 electron. In our tests an imbalance of under 0.2 electron followed the gradient poorly."]}, "run_times": {"this_property": ["r²SCAN+rVV10 single point with electric field gradients (3 atoms, 450 k-points): 17 s on 4 vCPUs (Intel Xeon).", "r²SCAN+rVV10 single point (3 atoms, 450 k-points): 18 s on 4 vCPUs (Intel Xeon).", "Together these used 2.3 vCPU-minutes."]}}